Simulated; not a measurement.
{"formula": "Co(O2)F2", "space_group": "P2/c", "property": "infrared spectrum", "method": {"name": "r²SCAN+U+rVV10 (U = 2.3 eV on Co), from the harmonic vibrations at Γ and the Born charges, with those charges from Berry phases, and with the electronic permittivity in HSE06", "program": "dft", "known_error": "In our tests of r²SCAN on 200 measured infrared and Raman lines of 41 crystals, half of the frequencies were within 1.6% and nine in ten within 7%, soft ones worst, but no intensity was compared with a measurement; none of those tests was on a magnet."}, "notes": ["In our tests HSE06's electronic permittivity was 5% below the measured one in MnO, and 7 to 25% below PBEsol+U's in four oxides.", "By symmetry, the optical modes are 7Ag + 8Bg, seen in Raman spectra alone; and 6Au + 6Bu, seen in infrared spectra alone.", "Only a few kinds of bond are examined in naming a mode's motion, so it may also stretch others.", "The magnetic order has less symmetry than the atoms, and the modes are averaged over its domains, so any splitting that it causes is left out.", "The lines are at their harmonic, transverse frequencies. Stability away from Γ wasn't calculated. Intensities are areas, averaged over directions and for a mole of the formula as it's written. A relative one has the largest as 100, and is null where symmetry forbids the line. Brackets give the direction of the field that is absorbed. Only the main shares of the kinetic energy are given.", "The remaining notes are on the crystal's structure and ground state.", "A non-collinear magnetic order, of which none was calculated, may be lower.", "In our tests on oxides, the gap in r²SCAN with a U missed measured ones by 0.5 eV on average, and was about as often too wide as too narrow.", "r²SCAN+U+rVV10 can choose the wrong magnetic order, or give one to a crystal that really has none."], "caution": "Some of these results are doubtful; see the notes after them.", "structure": {"cell": {"a": 7.943, "b": 3.14, "c": 5.45, "beta": 90.67}, "sites": [["Co", "2e", 0, 0.2494, 0.25], ["O", "4g", 0.4241, 0.3078, 0.2481], ["F", "4g", 0.1192, 0.25, 0.9187]], "relaxed_in": "r²SCAN+U+rVV10 (U = 2.3 eV on Co)", "starting_structure": "a calculated one from the Alexandria database"}, "values": {"infrared_active_lines": 12, "strongest_line_cm-1": 358, "its_intensity_km_per_mol": 241, "total_intensity_km_per_mol": 587, "highest_polar_longitudinal_frequency_cm-1": 1586, "lines": [{"frequency_cm-1": 33, "symmetry": "Au (∥ b)", "relative_intensity": 0, "raman_active": false, "kinetic_energy": "O 75%, Co 15%", "motion": "shifts O₂ groups"}, {"frequency_cm-1": 38, "symmetry": "Bu (⊥ b)", "relative_intensity": 0, "raman_active": false, "kinetic_energy": "O 75%, Co 15%", "motion": "shifts O₂ groups"}, {"frequency_cm-1": 57, "symmetry": "Ag", "relative_intensity": null, "raman_active": true, "kinetic_energy": "O 100%", "motion": "shifts O₂ groups"}, {"frequency_cm-1": 70, "symmetry": "Bg", "relative_intensity": null, "raman_active": true, "kinetic_energy": "O 97%"}, {"frequency_cm-1": 85, "symmetry": "Bg", "relative_intensity": null, "raman_active": true, "kinetic_energy": "O 73%, Co 21%", "motion": "shifts O₂ groups"}, {"frequency_cm-1": 85, "symmetry": "Bu (⊥ b)", "relative_intensity": 0, "raman_active": false, "kinetic_energy": "O 75%, Co 17%", "motion": "shifts O₂ groups"}, {"frequency_cm-1": 95, "symmetry": "Bg", "relative_intensity": null, "raman_active": true, "kinetic_energy": "Co 56%, O 32%"}, {"frequency_cm-1": 101, "symmetry": "Au (∥ b)", "relative_intensity": 0, "raman_active": false, "kinetic_energy": "O 100%", "motion": "turns O₂ groups"}, {"frequency_cm-1": 103, "symmetry": "Ag", "relative_intensity": null, "raman_active": true, "kinetic_energy": "O 100%", "motion": "turns O₂ groups"}, {"frequency_cm-1": 112, "symmetry": "Bg", "relative_intensity": null, "raman_active": true, "kinetic_energy": "O 98%"}, {"frequency_cm-1": 118, "symmetry": "Bu (⊥ b)", "relative_intensity": 0, "raman_active": false, "kinetic_energy": "O 100%", "motion": "turns O₂ groups"}, {"frequency_cm-1": 166, "symmetry": "Ag", "relative_intensity": null, "raman_active": true, "kinetic_energy": "Co 76%, F 24%"}, {"frequency_cm-1": 240, "symmetry": "Bg", "relative_intensity": null, "raman_active": true, "kinetic_energy": "Co 53%, F 47%"}, {"frequency_cm-1": 247, "symmetry": "Bu (⊥ b)", "relative_intensity": 0, "raman_active": false, "kinetic_energy": "F 100%", "motion": "stretches Co–F"}, {"frequency_cm-1": 278, "symmetry": "Au (∥ b)", "relative_intensity": 0, "raman_active": false, "kinetic_energy": "F 100%"}, {"frequency_cm-1": 299, "symmetry": "Ag", "relative_intensity": null, "raman_active": true, "kinetic_energy": "F 100%", "motion": "stretches Co–F"}, {"frequency_cm-1": 302, "symmetry": "Bg", "relative_intensity": null, "raman_active": true, "kinetic_energy": "F 100%", "motion": "stretches Co–F"}, {"frequency_cm-1": 348, "symmetry": "Bg", "relative_intensity": null, "raman_active": true, "kinetic_energy": "F 77%, Co 23%", "motion": "stretches Co–F"}, {"frequency_cm-1": 358, "symmetry": "Bu (⊥ b)", "relative_intensity": 100, "raman_active": false, "kinetic_energy": "F 61%, Co 39%", "motion": "stretches Co–F"}, {"frequency_cm-1": 361, "symmetry": "Au (∥ b)", "relative_intensity": 100, "raman_active": false, "kinetic_energy": "F 61%, Co 39%", "motion": "stretches Co–F"}, {"frequency_cm-1": 372, "symmetry": "Bu (⊥ b)", "relative_intensity": 42, "raman_active": false, "kinetic_energy": "F 63%, Co 37%", "motion": "stretches Co–F"}, {"frequency_cm-1": 374, "symmetry": "Ag", "relative_intensity": null, "raman_active": true, "kinetic_energy": "F 99%"}, {"frequency_cm-1": 388, "symmetry": "Ag", "relative_intensity": null, "raman_active": true, "kinetic_energy": "F 77%, Co 23%", "motion": "stretches Co–F"}, {"frequency_cm-1": 402, "symmetry": "Bg", "relative_intensity": null, "raman_active": true, "kinetic_energy": "F 58%, Co 42%", "motion": "stretches Co–F"}, {"frequency_cm-1": 423, "symmetry": "Au (∥ b)", "relative_intensity": 0, "raman_active": false, "kinetic_energy": "F 100%", "motion": "stretches Co–F"}, {"frequency_cm-1": 1586, "symmetry": "Au (∥ b)", "relative_intensity": 1, "raman_active": false, "kinetic_energy": "O 100%", "motion": "stretches O–O"}, {"frequency_cm-1": 1614, "symmetry": "Ag", "relative_intensity": null, "raman_active": true, "kinetic_energy": "O 100%", "motion": "stretches O–O"}]}, "ground_state": {"method": "r²SCAN+U+rVV10", "program": "dft", "energy_above_hull_meV_per_atom": 8, "magnetic_order": "antiferromagnetic"}, "notes_on_the_results": {"notes": ["The second strongest line, at 361 cm⁻¹, is 100% as strong as the strongest, so a small error could make them change places.", "The Born charges, as means over directions and each element's atoms, are 2.11 for Co, 0.00 for O and −1.05 for F. A line's dipole needn't follow from the mean Born charges, since their principal values run from 1.57 to 2.39 for Co.", "The remaining notes are on the crystal's structure and ground state.", "The crystal's relaxation began in space group P-1 with 5 atoms in the primitive cell, and didn't keep that symmetry.", "The crystal holds O₂ or O₃ units that are hardly reduced. They gain from oxygen's fitted energy without having reacted, so it looks more stable than it is."]}, "run_times": {"this_property": ["r²SCAN+U+rVV10 finite-difference Γ-point phonons with their ground state (20 atoms, 60 k-points, spin-polarised): 4.3 min on 16 vCPUs (AMD EPYC).", "r²SCAN+U+rVV10 single point with Berry-phase polarisation, 31 runs (20 atoms, 120 k-points, spin-polarised): 9 to 95 s each on 16 vCPUs, summing to 21 min.", "HSE06 single point (20 atoms, 18 k-points, spin-polarised): 13 min on 16 vCPUs (Intel Xeon).", "HSE06 DFPT permittivity and Born charges with their ground state (20 atoms, 18 k-points, further k-points of its own for the field's response, spin-polarised): 16 min on 32 vCPUs (Intel Xeon).", "Together these used 19 vCPU-hours."]}}